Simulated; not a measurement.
{"formula": "AmMg3P3", "space_group": "P6_3/mmc", "property": "Bader charges", "method": {"name": "r²SCAN, with Bader's analysis of the density", "program": "our DFT code", "known_error": "In our tests on over 100 crystals, our DFT code's and VASP's mean charges of an element differed by 0.01 e in the median, and by about 0.3 e at most, in perchlorates, where our DFT code's match a calculation with all the electrons."}, "notes": ["Sites are numbered by element in the order of the structure's list, and are given only where an element's atoms differ by 0.05 e or more.", "A Bader charge is not an oxidation state: in a salt it's usually smaller, and in an alloy it also counts how the atoms share the space.", "Our own script averages the atoms' charges, and gives any maximum of the density on a bond between two like atoms of a non-metal or metalloid to those atoms.", "Electrons between the atoms, as in an electride, count as an atom's unless the density has a maximum there.", "The values leave out spin–orbit coupling.", "The remaining notes are on the crystal's structure and ground state.", "Nearly all the compounds of Am from which the hull is built are copies of like elements' compounds, so a missing competing phase is likelier than usual.", "A partly filled 5f shell has several states in r²SCAN, and a calculation can end in one that is up to 0.1 eV per atom above the lowest, with another gap and another ranking of the magnetic orders. In our tests, r²SCAN's volumes for metals with moments on americium ran from 4 to 15% too large. In our tests against measurement, r²SCAN bound trivalent americium too weakly, by about 0.8 eV for each Am atom, and tetravalent by 0.4. So it can make americium divalent where it really isn't.", "The ground state's moments on americium are the spins alone, without the orbital moments that spin–orbit coupling brings. In trivalent americium, the usual kind, the orbital moment cancels the spin, so americium may really have no moment.", "DFT can miss strong correlation in the 5f bands of americium, so the real states at the Fermi level may be quite different.", "r²SCAN can give a metal moments that are too large, or that the real one lacks, and can choose the wrong order."], "caution": "The crystal's structure or ground state is in some doubt; see the notes after the results.", "structure": {"cell": {"a": 4.214, "c": 20.543}, "sites": [["Am", "2a", 0, 0, 0], ["Mg", "2c", "1/3", "2/3", 0.25], ["Mg", "4f", "1/3", "2/3", 0.6289], ["P", "2d", "1/3", "2/3", 0.75], ["P", "4f", "1/3", "2/3", 0.0788]], "relaxed_in": "r²SCAN", "starting_structure": "a guess, made by putting other elements into another crystal's structure, with its cell estimated from like compounds, by learned potentials and a fit to DFT's volumes"}, "values": {"mean_charges_e": {"Am": 1.48, "Mg": 1.62, "P": -2.11}, "charges_of_unlike_sites_e": {"P1": -2.39, "P2": -1.97}, "mean_basin_volumes_Å3": {"Am": 21.1, "Mg": 6.8, "P": 38.8}}, "ground_state": {"method": "r²SCAN", "program": "our DFT code", "energy_above_hull_meV_per_atom": 35, "magnetic_order": "antiferromagnetic", "kind_of_order_is_decided_in_this_method": false}, "notes_on_the_results": {"notes": ["The remaining notes are on the crystal's structure and ground state.", "The magnetic order is undecided, since the lowest states are too close to rank with confidence.", "Spin–orbit coupling takes the ground state's density of states at the Fermi level from 0.43 to 0.29 per eV per atom."]}, "run_times": {"this_property": ["Our DFT code, r²SCAN single point with Bader charges (14 atoms, 432 k-points, spin-polarised): 27 s on 16 vCPUs (Intel Xeon)."]}}